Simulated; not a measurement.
{"formula": "LaCoRhAs2", "space_group": "P4/nmm", "property": "optical response and colour of a metal", "method": {"name": "r²SCAN", "program": "dft", "known_error": "In our tests on 21 metals, its reflectance near 633 nm missed the measured one by 4 percentage points in the median, but by 19 to 28 in copper, TiN and AuAl₂, and in an earlier test by 38 in VN."}, "notes": ["The spectrum is that of independent particles, without local fields or spin–orbit coupling. The free electrons' damping isn't calculated, but taken as 0.1 eV. The transitions between bands are smeared by 0.1 eV, and their lifetimes, which would smooth peaks and dips, are left out.", "A reflectance is a flat surface's at normal incidence, and the colour is that of its mirror reflection in daylight. They and ε are means over polarisations. The film is free-standing and has that mean ε, and the sunlight is AM1.5G. The sphere is far smaller than the wavelength, and a value for a range is a mean over photon energy.", "These are the figures of the magnetic order that is given, and can change much with that order. The plasma energy and colour can be far off if the moments are false. r²SCAN misplaces the f levels of La, so the transitions from or to them are unreliable.", "The lowest plasmon is taken as the first energy at which ε₁ rises through zero with an ε₂ under 2, or under 5 if that zero is sharp. The strongest peak of energy loss can lie far higher. Over 8 eV ε₁ often grazes zero, so the plasmon can be many eV wide, and another zero could have counted. Its energy hasn't been tested against measurement.", "The remaining notes are on the crystal's structure and ground state.", "r²SCAN puts the magnetic metals Cr, Fe and Co too low in energy beside many of their compounds, so one that has been made can seem unstable, most of all where that element is among its competing phases.", "r²SCAN can give a metal moments that are too large, or that the real one lacks, and can choose the wrong order."], "caution": "The crystal's structure or ground state is in some doubt; see the notes after the results.", "structure": {"origin_choice": 2, "cell": {"a": 4.304, "c": 9.689}, "sites": [["La", "2c", 0.25, 0.25, 0.2451], ["Co", "2a", 0.75, 0.25, 0], ["Rh", "2c", 0.25, 0.25, 0.6206], ["As", "2b", 0.75, 0.25, 0.5], ["As", "2c", 0.25, 0.25, 0.8813]], "relaxed_in": "r²SCAN", "starting_structure": "a calculated one from the Open Quantum Materials Database"}, "values": {"unscreened_plasma_energy_of_free_electrons_eV": 4.0, "least_unscreened_plasma_energy_over_polarisations_eV": 2.66, "polarisation_of_plasmon_and_onset": "across c", "lowest_plasmon_eV": 16.38, "interband_onset_eV": null, "reflectance_percent": {"450 nm": 40, "550 nm": 40, "633 nm": 42, "650 nm": 43}, "permittivity_at_633_nm": {"ε1": 2.3, "ε2": 12}, "interband_ε2": {"0.5 eV": 68, "0.75 eV": 34, "1 eV": 24, "1.25 eV": 17, "1.5 eV": 14, "2 eV": 12, "3 eV": 12, "5 eV": 9.6}, "colour_CIELAB": {"L*": 70, "a*": 1, "b*": 1, "C*": 1}, "sunlight_absorbed_by_an_opaque_piece_percent": 48, "daylight_through_a_10_nm_film_percent": 36, "width_of_hyperbolic_range_eV": 0.0, "absorption_of_a_small_sphere_in_water_um2_per_um3": {"400 to 700 nm": 17, "700 to 1350 nm": 8.5}, "mean_interband_ε2_from_800_to_2500_nm": 28}, "ground_state": {"method": "r²SCAN", "program": "dft", "energy_above_hull_meV_per_atom": 82, "magnetic_order": "ferromagnetic", "kind_of_order_is_decided_in_this_method": false}, "notes_on_the_results": {"notes": ["The free electrons' plasma energy is 4.00 eV (4.5 across c and 2.7 along c). The plasmon is given for light polarised across c, where the crystal conducts best. That polarisation's ε₁ first rises through zero at 1.76 eV, but with an ε₂ of 12 that is too damped to count as a plasmon. The lowest zero that is sharp, or has little loss, is the plasmon at 16.38 eV.", "Up to 8 eV, the mean ε₂ of the transitions between bands has a local peak of 9.5 at 6.4 eV. For light polarised across c, the ε₂ of the transitions between bands is already over 1 at 0.3 eV, the lowest energy that is looked at, so no onset is given. A clear window, in which it stays under 1 just above the plasmon, is looked for only where the plasmon lies under 5 eV.", "At 633 nm, depending on the polarisation, it reflects 43% across c and 41% along c, a contrast of 2 points.", "The absorption of a small sphere of it in water has no strong, clear peak between 0.5 and 5 eV, but rises to 44 μm² per μm³ by 5 eV. The sphere's plasmon needs ε₁ near −3.5 and a small ε₂.", "From 5.44 eV to 5.75 eV, ε₁ is negative for one polarisation and positive for another, and that is the widest of several such stretches. But to count as hyperbolic it has to be larger in size than ε₂ in both, and no such range is 0.05 eV wide. Within that stretch it comes nearest at 5.64 eV, where ε is 1.3 + 7.8i across c and −0.22 + 7.9i along c.", "The remaining notes are on the crystal's structure and ground state.", "Another structure of this formula, one built by analogy with a form of LaNiRhAs₂, in space group P4/nmm too but with its atoms arranged differently, lies 52 meV per atom below the crystal.", "The magnetic order is undecided, since the lowest states are too close to rank with confidence."]}, "run_times": {"this_property": ["r²SCAN single point with independent-particle optics (10 atoms, 512 k-points, 175 bands, k·p interpolation between the k-points, spin-polarised): 2.4 min on 16 vCPUs (Intel Xeon)."]}}